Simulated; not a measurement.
{"formula": "VPd8", "space_group": "I4/mmm", "property": "Bader charges", "method": {"name": "r²SCAN, with Bader's analysis of the density", "program": "our DFT code", "known_error": "In our tests on over 100 crystals, our DFT code's and VASP's mean charges of an element differed by 0.01 e in the median, and by about 0.3 e at most, in perchlorates, where our DFT code's match a calculation with all the electrons."}, "notes": ["Sites are numbered by element in the order of the structure's list, and are given only where an element's atoms differ by 0.05 e or more.", "A Bader charge is not an oxidation state: in a salt it's usually smaller, and in an alloy it also counts how the atoms share the space.", "Our own script averages the atoms' charges, and gives any maximum of the density on a bond between two like atoms of a non-metal or metalloid to those atoms.", "The remaining notes are on the crystal's structure and ground state.", "r²SCAN can give a metal moments that are too large, or that the real one lacks, and can choose the wrong order."], "caution": "Some of these results are doubtful; see the notes after them.", "structure": {"cell": {"a": 8.26, "c": 3.865}, "sites": [["V", "2a", 0, 0, 0], ["Pd", "8h", 0.3379, 0.3379, 0], ["Pd", "8i", 0.3287, 0, 0]], "relaxed_in": "r²SCAN", "starting_structure": "a calculated one from the Alexandria database"}, "values": {"mean_charges_e": null}, "ground_state": {"method": "r²SCAN", "program": "our DFT code", "energy_above_hull_meV_per_atom": 0, "magnetic_order": "antiferromagnetic", "kind_of_order_is_decided_in_this_method": false}, "notes_on_the_results": {"notes": ["A run for this analysis departs from the ground state's: a moment differs by 1.05 μB. So one of the two isn't converged, or they are in different states. For that reason its figures, which follow, don't count as the crystal's values.", "Bader charges, in e, as each element's mean: V +1.36 and Pd −0.17.", "Where an element's atoms differ, their charges by site are: Pd1 −0.21 and Pd2 −0.13.", "The atoms' regions have mean volumes, in Å³, of: V 9.7 and Pd 15.3.", "The remaining notes are on the crystal's structure and ground state.", "The magnetic order is undecided, since the lowest states are too close to rank with confidence."]}, "run_times": {"this_property": ["Our DFT code, r²SCAN single point with Bader charges, 2 runs (18 atoms, 324 k-points, spin-polarised): 96 s to 1.7 min each on 16 vCPUs (AMD EPYC)."]}}